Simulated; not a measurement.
{"formula": "Cs2NaAl3F12", "space_group": "R-3m", "property": "infrared spectrum", "method": {"name": "r²SCAN, from the harmonic vibrations at Γ and the Born charges", "program": "dft", "known_error": "In our tests of r²SCAN on 200 measured infrared and Raman lines of 41 crystals, half of the frequencies were within 1.6% and nine in ten within 7%, soft ones worst, but no intensity was compared with a measurement."}, "notes": ["By symmetry, the optical modes are 5A1g + 7Eg, seen in Raman spectra alone; 7A2u + 10Eu, seen in infrared spectra alone; and 3A1u + 2A2g, seen in neither.", "Only a few kinds of bond are examined in naming a mode's motion, so it may also stretch others.", "The lines are at their harmonic, transverse frequencies. Stability away from Γ wasn't calculated. Intensities are areas, averaged over directions and for a mole of the formula as it's written. A relative one has the largest as 100, and is null where symmetry forbids the line. Brackets give the direction of the field that is absorbed. Only the main shares of the kinetic energy are given.", "The remaining notes are on the crystal's structure and ground state.", "The gap of a halide in r²SCAN is typically 25 to 35% too narrow, by our tests."], "caution": "Some of these results are doubtful; see the notes after them.", "structure": {"cell": {"a": 7.026, "c": 18.229}, "sites": [["Cs", "6c", 0, 0, 0.3785], ["Na", "3a", 0, 0, 0], ["Al", "9d", 0.5, 0, 0.5], ["F", "18h", 0.1251, 0.8749, 0.173], ["F", "18h", 0.1545, 0.8455, 0.9295]], "relaxed_in": "r²SCAN", "starting_structure": "a measured one from the Crystallography Open Database"}, "values": {"infrared_active_lines": 17, "strongest_line_cm-1": 556, "its_intensity_km_per_mol": 1323, "total_intensity_km_per_mol": 5044, "highest_polar_longitudinal_frequency_cm-1": 776, "lines": [{"frequency_cm-1": 44, "symmetry": "Eg", "relative_intensity": null, "raman_active": true, "kinetic_energy": "Cs 72%, F 28%"}, {"frequency_cm-1": 54, "symmetry": "Eu (⊥ c)", "relative_intensity": 9, "raman_active": false, "kinetic_energy": "Cs 55%, F 34%"}, {"frequency_cm-1": 62, "symmetry": "A1g", "relative_intensity": null, "raman_active": true, "kinetic_energy": "Cs 96%"}, {"frequency_cm-1": 72, "symmetry": "Eg", "relative_intensity": null, "raman_active": true, "kinetic_energy": "F 73%, Cs 27%"}, {"frequency_cm-1": 75, "symmetry": "A2u (∥ c)", "relative_intensity": 4, "raman_active": false, "kinetic_energy": "Cs 55%, F 31%"}, {"frequency_cm-1": 128, "symmetry": "A1g", "relative_intensity": null, "raman_active": true, "kinetic_energy": "F 96%"}, {"frequency_cm-1": 129, "symmetry": "A1u", "relative_intensity": null, "raman_active": false, "kinetic_energy": "F 85%"}, {"frequency_cm-1": 165, "symmetry": "Eu (⊥ c)", "relative_intensity": 0, "raman_active": false, "kinetic_energy": "F 50%, Na 41%"}, {"frequency_cm-1": 183, "symmetry": "Eu (⊥ c)", "relative_intensity": 0, "raman_active": false, "kinetic_energy": "F 80%, Al 19%"}, {"frequency_cm-1": 188, "symmetry": "A2u (∥ c)", "relative_intensity": 9, "raman_active": false, "kinetic_energy": "Na 51%, F 46%"}, {"frequency_cm-1": 208, "symmetry": "A2g", "relative_intensity": null, "raman_active": false, "kinetic_energy": "F 100%"}, {"frequency_cm-1": 219, "symmetry": "Eg", "relative_intensity": null, "raman_active": true, "kinetic_energy": "F 100%"}, {"frequency_cm-1": 234, "symmetry": "Eu (⊥ c)", "relative_intensity": 8, "raman_active": false, "kinetic_energy": "F 75%, Na 25%"}, {"frequency_cm-1": 239, "symmetry": "Eg", "relative_intensity": null, "raman_active": true, "kinetic_energy": "F 100%"}, {"frequency_cm-1": 246, "symmetry": "Eu (⊥ c)", "relative_intensity": 2, "raman_active": false, "kinetic_energy": "F 64%, Na 21%"}, {"frequency_cm-1": 248, "symmetry": "A2u (∥ c)", "relative_intensity": 2, "raman_active": false, "kinetic_energy": "F 66%, Na 34%"}, {"frequency_cm-1": 317, "symmetry": "A1u", "relative_intensity": null, "raman_active": false, "kinetic_energy": "Al 67%, F 33%"}, {"frequency_cm-1": 323, "symmetry": "Eu (⊥ c)", "relative_intensity": 80, "raman_active": false, "kinetic_energy": "F 61%, Al 39%"}, {"frequency_cm-1": 339, "symmetry": "A2u (∥ c)", "relative_intensity": 0, "raman_active": false, "kinetic_energy": "F 94%"}, {"frequency_cm-1": 344, "symmetry": "Eu (⊥ c)", "relative_intensity": 28, "raman_active": false, "kinetic_energy": "F 67%, Al 25%"}, {"frequency_cm-1": 352, "symmetry": "Eg", "relative_intensity": null, "raman_active": true, "kinetic_energy": "F 100%"}, {"frequency_cm-1": 357, "symmetry": "A1g", "relative_intensity": null, "raman_active": true, "kinetic_energy": "F 100%"}, {"frequency_cm-1": 378, "symmetry": "A1g", "relative_intensity": null, "raman_active": true, "kinetic_energy": "F 100%"}, {"frequency_cm-1": 414, "symmetry": "A2u (∥ c)", "relative_intensity": 4, "raman_active": false, "kinetic_energy": "F 81%, Al 15%"}, {"frequency_cm-1": 443, "symmetry": "Eg", "relative_intensity": null, "raman_active": true, "kinetic_energy": "F 100%", "motion": "stretches Al–F"}, {"frequency_cm-1": 445, "symmetry": "A2g", "relative_intensity": null, "raman_active": false, "kinetic_energy": "F 100%", "motion": "stretches Al–F"}, {"frequency_cm-1": 533, "symmetry": "A1g", "relative_intensity": null, "raman_active": true, "kinetic_energy": "F 100%", "motion": "stretches Al–F"}, {"frequency_cm-1": 556, "symmetry": "Eu (⊥ c)", "relative_intensity": 100, "raman_active": false, "kinetic_energy": "Al 73%, F 27%", "motion": "stretches Al–F"}, {"frequency_cm-1": 565, "symmetry": "A2u (∥ c)", "relative_intensity": 2, "raman_active": false, "kinetic_energy": "Al 93%", "motion": "stretches Al–F"}, {"frequency_cm-1": 586, "symmetry": "Eu (⊥ c)", "relative_intensity": 36, "raman_active": false, "kinetic_energy": "F 62%, Al 38%", "motion": "stretches Al–F"}, {"frequency_cm-1": 610, "symmetry": "A1u", "relative_intensity": null, "raman_active": false, "kinetic_energy": "F 82%, Al 18%", "motion": "stretches Al–F"}, {"frequency_cm-1": 624, "symmetry": "Eg", "relative_intensity": null, "raman_active": true, "kinetic_energy": "F 100%", "motion": "stretches Al–F"}, {"frequency_cm-1": 687, "symmetry": "A2u (∥ c)", "relative_intensity": 96, "raman_active": false, "kinetic_energy": "Al 62%, F 38%", "motion": "stretches Al–F"}, {"frequency_cm-1": 688, "symmetry": "Eu (⊥ c)", "relative_intensity": 0, "raman_active": false, "kinetic_energy": "Al 58%, F 42%", "motion": "stretches Al–F"}]}, "ground_state": {"method": "r²SCAN", "program": "dft", "energy_above_hull_meV_per_atom": 0, "magnetic_order": "none"}, "notes_on_the_results": {"notes": ["The second strongest line, at 687 cm⁻¹, is 96% as strong as the strongest, so a small error could make them change places.", "The Born charges, as means over directions and each element's atoms, are 1.32 for Cs, 1.08 for Na, 2.89 for Al and −1.03 for F. A line's dipole needn't follow from the mean Born charges, since their principal values run from −1.53 to −0.76 for F."]}, "run_times": {"this_property": ["r²SCAN DFPT Γ-point phonons, permittivity and Born charges with their ground state (18 atoms, 50 k-points, further k-points of its own for the field's response): 28 s on 16 vCPUs (AMD EPYC)."]}}